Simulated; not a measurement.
{"formula": "ZrVRu2", "space_group": "Fm-3m", "property": "Bader charges", "method": {"name": "r²SCAN, with Bader's analysis of the density", "program": "our DFT code", "known_error": "In our tests on over 100 crystals, our DFT code's and VASP's mean charges of an element differed by 0.01 e in the median, and by about 0.3 e at most, in perchlorates, where our DFT code's match a calculation with all the electrons."}, "notes": ["A Bader charge is not an oxidation state: in a salt it's usually smaller, and in an alloy it also counts how the atoms share the space.", "Our own script averages the atoms' charges, and gives any maximum of the density on a bond between two like atoms of a non-metal or metalloid to those atoms.", "Electrons between the atoms, as in an electride, count as an atom's unless the density has a maximum there.", "The remaining notes are on the crystal's structure and ground state.", "r²SCAN can give a metal moments that are too large, or that the real one lacks, and can choose the wrong order."], "caution": "The crystal's structure or ground state is in some doubt; see the notes after the results.", "structure": {"cell": {"a": 6.273}, "sites": [["Zr", "4a", 0, 0, 0], ["V", "4b", 0.5, 0.5, 0.5], ["Ru", "8c", 0.25, 0.25, 0.25]], "relaxed_in": "r²SCAN", "starting_structure": "a calculated one from the Alexandria database"}, "values": {"mean_charges_e": {"Zr": 1.57, "V": 1.03, "Ru": -1.3}, "mean_basin_volumes_Å3": {"Zr": 12.1, "V": 10.6, "Ru": 19.5}}, "ground_state": {"method": "r²SCAN", "program": "our DFT code", "energy_above_hull_meV_per_atom": 111, "magnetic_order": "antiferromagnetic"}, "notes_on_the_results": {"notes": ["The remaining notes are on the crystal's structure and ground state.", "In its magnetic order, a distortion strains the crystal by up to 0.9%, which is averaged out in the structure that is given."]}, "run_times": {"this_property": ["Our DFT code, r²SCAN single point with Bader charges (16 atoms, 864 k-points, spin-polarised): 73 s on 16 vCPUs (Intel Xeon)."]}}